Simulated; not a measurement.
{"formula": "C17H11Cl2N3O", "space_group": "P-1", "property": "band gap", "method": {"name": "HSE06, without phonons or spin–orbit coupling, but for the values that name the coupling", "program": "dft", "known_error": ""}, "notes": ["Coordinates of k are in the reciprocal axes of the conventional cell."], "structure": {"cell": {"a": 5.466, "b": 11.432, "c": 12.229, "alpha": 77.45, "beta": 91.52, "gamma": 88.16}, "sites": [["C", "2i", 0.0375, 0.1788, 0.2836], ["C", "2i", 0.1088, 0.4798, 0.1736], ["C", "2i", 0.1324, 0.6944, 0.5309], ["C", "2i", 0.1227, 0.8732, 0.6236], ["C", "2i", 0.2028, 0.1068, 0.2471], ["C", "2i", 0.1909, 0.6321, 0.8111], ["C", "2i", 0.241, 0.6333, 0.4572], ["C", "2i", 0.2377, 0.7967, 0.5539], ["C", "2i", 0.282, 0.924, 0.9401], ["C", "2i", 0.3052, 0.2265, 0.057], ["C", "2i", 0.3397, 0.831, 0.0318], ["C", "2i", 0.3574, 0.1331, 0.1512], ["C", "2i", 0.4334, 0.2251, 0.5698], ["C", "2i", 0.459, 0.6732, 0.409], ["C", "2i", 0.4352, 0.9423, 0.8501], ["C", "2i", 0.455, 0.8358, 0.5026], ["C", "2i", 0.4545, 0.2444, 0.9658], ["H", "2i", 0.0377, 0.3368, 0.4316], ["H", "2i", 0.1593, 0.5549, 0.4375], ["H", "2i", 0.1226, 0.9828, 0.9391], ["H", "2i", 0.1443, 0.2851, 0.0523], ["H", "2i", 0.2168, 0.5585, 0.1534], ["H", "2i", 0.2194, 0.0158, 0.2976], ["H", "2i", 0.2645, 0.1943, 0.6084], ["H", "2i", 0.3709, 0.6687, 0.8113], ["H", "2i", 0.3923, 0.0153, 0.7786], ["H", "2i", 0.4085, 0.3161, 0.894], ["H", "2i", 0.4602, 0.0861, 0.4797], ["O", "2i", 0.1612, 0.9807, 0.6057], ["N", "2i", 0.0114, 0.303, 0.2356], ["N", "2i", 0.1351, 0.5198, 0.8517], ["N", "2i", 0.207, 0.3751, 0.2265], ["Cl", "2i", 0.1555, 0.81, 0.1477], ["Cl", "2i", 0.3967, 0.4051, 0.6787]], "relaxed_in": "r²SCAN+rVV10", "starting_structure": "a measured one from the Crystallography Open Database"}, "values": {"band_gap_eV": 3.11, "gap_type": "indirect", "valence_top_at": "zone-boundary point k = (0.5, 0, 0)", "conduction_bottom_at": "zone-boundary point k = (0, 0.5, 0)", "least_direct_gap_eV": 3.19, "least_direct_gap_at": "zone-boundary point k = (0.5, 0, 0)", "band_gap_with_spin_orbit_eV": 3.11}, "ground_state": {"method": "r²SCAN+rVV10", "program": "dft", "energy_above_hull_meV_per_atom": 354, "band_gap_eV": 2.41, "magnetic_order": "none"}, "notes_on_the_results": {"notes": ["Spin–orbit coupling doesn't change the gap in r²SCAN on this structure, and so is taken not to change HSE06's.", "The remaining notes are on the crystal's structure and ground state.", "Its volume ends 8% smaller than in the measured structure from which it began. The calculation leaves out thermal and zero-point expansion."]}, "run_times": {"this_property": ["HSE06 single point with band energies (68 atoms, 12 k-points, bands at 4 k-points): 53 s on 32 vCPUs (Intel Xeon).", "r²SCAN single point, 2 runs (68 atoms): 16 s (16 k-points) and 60 s (60 k-points) on 16 vCPUs (Intel Xeon).", "r²SCAN single point with band energies, 3 runs (68 atoms, 16 k-points): from 25 s (bands at 15 k-points) to 39 s (bands at 87 k-points) on 16 vCPUs (Intel Xeon), summing to 92 s.", "r²SCAN+SOC single point with band energies (68 atoms, 16 k-points, with a search for the band edges over many further k-points): 46 s on 16 vCPUs (Intel Xeon).", "Together these used 85 vCPU-minutes.", "Of these, the runs added for a study of the band edges with spin–orbit coupling (methods run: r²SCAN, r²SCAN+SOC) used 57 vCPU-minutes.", "A calculation may also rest on runs that weren't added for it."]}}